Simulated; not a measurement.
{"formula": "Sr3Mg2Ag4", "space_group": "C2/m", "property": "optical response and colour of a metal", "method": {"name": "r²SCAN", "program": "dft", "known_error": "In our tests on 21 metals, its reflectance near 633 nm missed the measured one by 4 percentage points in the median, but by 19 to 28 in copper, TiN and AuAl₂, and in an earlier test by 38 in VN."}, "notes": ["The spectrum is that of independent particles, without local fields or spin–orbit coupling. The free electrons' damping isn't calculated, but taken as 0.1 eV. The transitions between bands are smeared by 0.1 eV, and their lifetimes, which would smooth peaks and dips, are left out.", "A reflectance is a flat surface's at normal incidence, and the colour is that of its mirror reflection in daylight. They and ε are means over polarisations. The film is free-standing and has that mean ε, and the sunlight is AM1.5G. The sphere is far smaller than the wavelength, and a value for a range is a mean over photon energy.", "r²SCAN puts the filled d bands of Ag too high, so any transitions from them begin too low, in a true metal by some tenths of an eV.", "The lowest plasmon is taken as the first energy at which ε₁ rises through zero with an ε₂ under 2, or under 5 if that zero is sharp. The strongest peak of energy loss can lie far higher."], "structure": {"cell": {"a": 11.502, "b": 4.684, "c": 9.479, "beta": 99.05}, "sites": [["Sr", "2a", 0, 0, 0], ["Sr", "4i", 0.3756, 0, 0.6176], ["Mg", "4i", 0.3191, 0, 0.2176], ["Ag", "4i", 0.0857, 0, 0.6341], ["Ag", "4i", 0.2685, 0, 0.9174]], "relaxed_in": "r²SCAN", "starting_structure": "a calculated one from the Alexandria database"}, "values": {"unscreened_plasma_energy_of_free_electrons_eV": 4.35, "least_unscreened_plasma_energy_over_polarisations_eV": 3.13, "polarisation_of_plasmon_and_onset": "in the direction in which the crystal conducts best", "lowest_plasmon_eV": 4.28, "interband_onset_eV": null, "width_of_clear_window_above_plasmon_eV": 0.0, "reflectance_percent": {"450 nm": 72, "550 nm": 75, "633 nm": 74, "650 nm": 74}, "permittivity_at_633_nm": {"ε1": -11, "ε2": 7.6}, "interband_ε2": {"0.5 eV": 101, "0.75 eV": 46, "1 eV": 24, "1.25 eV": 16, "1.5 eV": 12, "2 eV": 7.2, "3 eV": 2.7, "5 eV": 2.8}, "plasmonic_quality_−ε1/ε2_at_633_nm": 1.4, "colour_CIELAB": {"L*": 89, "a*": -1, "b*": 2, "C*": 2}, "sunlight_absorbed_by_an_opaque_piece_percent": 24, "daylight_through_a_10_nm_film_percent": 47, "width_of_hyperbolic_range_eV": 0.0, "absorption_of_a_small_sphere_in_water_um2_per_um3": {"400 to 700 nm": 39, "700 to 1350 nm": 4.5}, "mean_interband_ε2_from_800_to_2500_nm": 33}, "ground_state": {"method": "r²SCAN", "program": "dft", "energy_above_hull_meV_per_atom": 14, "magnetic_order": "none"}, "notes_on_the_results": {"notes": ["The free electrons' plasma energy is 4.35 eV (5.1 along b, 4.6 at 23° from c and 3.1 at 14° from a). The plasmon is given for light polarised in the direction in which the crystal conducts best. With the transitions between bands, the lowest plasmon lies at 4.28 eV, where that polarisation's ε₁ rises through zero and ε₂, with the free electrons' part, is 1.3.", "Up to 8 eV, the mean ε₂ of the transitions between bands has a local peak of 3.3 at 5.5 eV. For light polarised in the direction in which the crystal conducts best, the ε₂ of the transitions between bands is already over 1 at 0.3 eV, the lowest energy that is looked at, so no onset is given. It is over 1 at the plasmon, so no clear window, in which it would stay under 1, opens there.", "At 633 nm, by axis, ε is −15 + 6.3i at 31° from c, −14 + 5.0i along b and −4.2 + 12i at 22° from a. Depending on the polarisation, the reflectance runs from 54 to 84%, a contrast of 30 points.", "Between 0.5 and 5 eV, a small sphere of it in water absorbs with its most prominent peak at 3.29 eV, where its cross-section for each volume is 205 μm² per μm³ and ε is −3.4 + 1.3i for the polarisation that absorbs most. The sphere's plasmon needs ε₁ near −3.5 and a small ε₂.", "From 5.45 eV to 5.81 eV, ε₁ is negative for one polarisation and positive for another, and that is the widest of several such stretches. But to count as hyperbolic it has to be larger in size than ε₂ in both, and no such range is 0.05 eV wide. Within that stretch it comes nearest at 5.56 eV, where ε is −0.39 + 3.3i at 20° from c and 0.42 + 3.5i at 11° from a."]}, "run_times": {"this_property": ["r²SCAN single point with independent-particle optics (9 atoms, 240 k-points, 149 bands, k·p interpolation between the k-points): 2.8 min on 4 vCPUs (AMD EPYC)."]}}